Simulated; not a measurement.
{"formula": "SmDy2YN4", "space_group": "P2/m", "property": "refractive index and optical absorption", "method": {"name": "r²SCAN by independent particles, moved to HSE06's gap, without excitons, local fields, phonons or spin–orbit coupling", "program": "our DFT code", "known_error": "We have no test with 4f electrons held in the core, and in our tests on 54 other crystals with direct gaps over 1.2 eV, it missed the refractive index measured below the gap by 3% on average."}, "notes": ["The onsets share the error of HSE06's gap. In our tests on six semiconductors with 4f electrons in the core, HSE06's gap was narrower than the measured one, mostly an edge of absorption, by 0.35 eV on average and by up to 0.6.", "The remaining notes are on the crystal's structure and ground state.", "Sm and Dy are calculated as trivalent, with their 4f electrons held in the core, so those moments and levels are left out. Their PAW files are pslibrary's, regenerated with an added f projector that was set by agreement with VASP.", "Sm's empty 4f level may really lie below the conduction band, and narrow the gap."], "caution": "Some of these results are doubtful; see the notes after them.", "structure": {"cell": {"a": 6.042, "b": 3.488, "c": 6.042, "beta": 109.47}, "sites": [["Sm", "1a", 0, 0, 0], ["Dy", "1f", 0, 0.5, 0.5], ["Dy", "1g", 0.5, 0, 0.5], ["Y", "1e", 0.5, 0.5, 0], ["N", "2m", 0.252, 0, 0.7473], ["N", "2n", 0.2547, 0.5, 0.2551]], "relaxed_in": "r²SCAN", "starting_structure": "a calculated one from the Alexandria database"}, "values": {"refractive_index_at_long_wavelengths": 3.16, "electronic_permittivity": 9.98, "refractive_index_at_589_nm": 2.88, "birefringence_at_long_wavelengths": 0.012, "birefringence_at_589_nm": 0.009, "abbe_number": null, "onset_of_direct_absorption_at_1_per_μm_eV": 1.05, "onset_above_band_gap_eV": 0.22, "onset_of_direct_absorption_at_10_per_μm_eV": 1.27, "direct_absorption_at_589_nm_per_μm": 21, "efficiency_of_an_ideal_solar_cell_0.5_μm_thick_by_direct_absorption_percent": 23.9}, "ground_state": {"method": "r²SCAN", "program": "our DFT code", "energy_above_hull_meV_per_atom": 10, "magnetic_order_without_4f_moments": "none"}, "notes_on_the_results": {"notes": ["Every transition is moved up by 0.49 eV, which makes the least direct gap 0.83 eV, as in HSE06. That is also its band gap.", "The transition across r²SCAN's least direct gap, at Γ, is weak: its Kane energy 2|p|²/m is 0.16 eV, as a mean over polarisations. That is summed over the 3 transitions within about 0.03 eV of the lowest. The first transition at that point whose mean Kane energy is 1 eV or more lies 0.36 eV higher.", "The polarisations' onsets lie close together: their spread, from where one reaches 1 per μm to where all do, is 0.07 eV.", "Up to 8 eV, the mean ε₂, smoothed by 0.1 eV, has a peak of 6.5 at 1.5 eV.", "Light of 589 nm lies above the direct gap, so the index there is the real part of a complex one, which we haven't tested and which can change fast with the wavelength. The mean index doesn't rise from 656 nm to 486, where it is 2.99 and 2.69, so it has no Abbe number.", "Sunlight (AM1.5G) offers 53.0 mA/cm² above the band gap of 0.83 eV, of which a film 500 nm thick on a mirror, with no reflection at its front, absorbs 48.1. With only the radiative loss of a perfect absorber with that gap, a film's efficiency would be 23.9%. That is as uncertain as the absorption near the edge.", "The shift exceeds the gap that it corrects, so the strength of the absorption near the edge is uncertain. The 4f electrons of Sm and Dy are held in the core, so every transition from or to them is missing, and the real crystal can absorb light below these onsets.", "The remaining notes are on the crystal's structure and ground state.", "In r²SCAN, a gap as narrow as this crystal's is often half the real one, or less."]}, "run_times": {"this_property": ["Our DFT code, HSE06 single point with band energies (8 atoms, 128 k-points, bands at 1 k-point): 56 s on 16 vCPUs (Intel Xeon).", "Our DFT code, r²SCAN single point with independent-particle optics (8 atoms, 250 k-points, 78 bands, k·p interpolation between the k-points): 92 s on 4 vCPUs (Intel Xeon).", "Our DFT code, r²SCAN single point with independent-particle optics (8 atoms, 250 k-points, 1 k-point for the optics, 30 empty bands): 25 s on 4 vCPUs (Intel Xeon).", "Together these used 23 vCPU-minutes."]}}